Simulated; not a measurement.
{"formula": "Ca2LaNbO6", "space_group": "Pc", "property": "point defect", "of": {"defect": "Ce on Ca's site", "site": ["Ca", "2a", 0.2284, 0.2478, 0.7461]}, "method": {"name": "r²SCAN supercell at one k-point, searched from several starting structures in PBEsol, corrected for its size, and set against HSE06's band edges", "program": "VASP 6.6.1, with our DFT code for the band edges and the permittivity, and pydefect 0.10.1 for the correction", "known_error": "Levels of a 4f shell weren't checked against measurement, but in r²SCAN Eu's lay 1.1 and 2.9 eV nearer the valence band, in two crystals, than an empirical model of spectra puts them; formation energies were 0.5 eV off for Schottky and Frenkel pairs, nearly all in halides, and a like calculation of neutral oxygen vacancies was 0.8 eV off."}, "notes": ["Charges from +2 to 0 were calculated, in a supercell of 80 atoms whose images lie 11.3 Å apart. There, at one mean-value k-point, away from Γ, VASP relaxed twelve defect structures with PBEsol, and then, with r²SCAN, the best at each charge that the defect held. A relaxation stops, often at its first step in the second functional, once it is predicted to gain under 4 meV more in the first or 8 meV in the second, and that gain is counted. One that runs out of steps may have up to 50 meV left. The size correction (after Kumagai and Oba) uses a static permittivity of 25 to 46 by axis. Of two sites it is on the one that is lowest at a charge of +2, by 0.08 eV in PBEsol. Its other charges were started only there, and on another site its levels may differ.", "Where Ce has a partly filled d or f shell, its levels are less sure, since r²SCAN misplaces such a shell. Spin–orbit coupling is left out, though it is strong in the f shell of Ce.", "Only the nearest neighbours are listed, so longer bonds may be left out. In such a compound of Nb, HSE06's gap may be too wide as well as too narrow, and the levels' depths err with it. The edges' error also passes into the formation energies of charged states, and of those with a shallow or localised carrier.", "The remaining notes are on the crystal's structure and ground state.", "In a wide-gap oxide of Ti, V, Nb, Ta, Mo or W, the gap in r²SCAN is typically 0 to 15% below the measured edge of absorption, by our tests."], "caution": "Some of these results are doubtful; see the notes after them.", "structure": {"cell": {"a": 5.658, "b": 5.903, "c": 9.924, "beta": 124.66}, "sites": [["Ca", "2a", 0, 0.1942, 0], ["Ca", "2a", 0.2284, 0.2478, 0.7461], ["La", "2a", 0.461, 0.3036, 0.4913], ["Nb", "2a", 0.7265, 0.2474, 0.2437], ["O", "2a", 0.0674, 0.0676, 0.2998], ["O", "2a", 0.3893, 0.4273, 0.1934], ["O", "2a", 0.4823, 0.0314, 0.6762], ["O", "2a", 0.617, 0.2978, 0.0165], ["O", "2a", 0.8454, 0.1949, 0.4751], ["O", "2a", 0.9694, 0.4706, 0.8139]], "relaxed_in": "r²SCAN", "starting_structure": "a guess, made by putting other elements into another crystal's structure, and relaxing or resizing it with learned potentials"}, "values": {"host_band_gap_eV": 5.1, "stable_charges": [2, 1, 0], "further_charges_may_be_stable": true, "transition_levels": [{"charges": "+2/+1", "above_valence_band_eV": 3.49, "below_conduction_band_eV": 1.61}, {"charges": "+1/0", "above_valence_band_eV": null, "below_conduction_band_eV": null}], "formation_energy_with_fermi_level_at_valence_band_top_eV": {"+2": -6.74, "+1": -3.25, "0": null}, "formation_energy_with_fermi_level_in_mid_gap_eV": -1.64, "growth_for_these_energies": {"favours_the_defect": "most", "chemical_potentials_from_elements_at_0_K_eV": {"Ce": -2.47, "Ca": -1.94}, "in_equilibrium_with": ["solid CaO from the Materials Project", "solid La₃NbO₇ from the Materials Project", "solid Ce₇O₁₂ from the Materials Project", "solid CaNb₂O₄ from the Materials Project"]}, "unpaired_electrons": {"+2": 0, "+1": 1}, "capture_of_a_carrier": {"charge_before": 1, "captures": "hole", "zero_phonon_line_eV": 3.49, "relaxation_energy_eV": 1.03, "mean_phonon_energy_meV": 73, "huang_rhys_factor": 14.1, "classical_barrier_to_nonradiative_capture_eV": 1.47, "emission_peak_if_radiative_eV": 2.46, "emission_width_at_300_K_eV": 0.69}}, "ground_state": {"method": "r²SCAN", "program": "our DFT code", "energy_above_hull_meV_per_atom": 0, "magnetic_order": "none"}, "notes_on_the_results": {"notes": ["Aligned by the mean electrostatic potential, HSE06's valence-band top lies 0.72 eV below r²SCAN's, and its conduction-band bottom 0.42 eV above r²SCAN's, whose gap is 3.96 eV with the supercell's settings. Unless it is said below, a deep level stays put while those edges move, so its depth changes by that edge's shift.", "The level (+1/0) isn't given: a further electron may well be held like the one before it, but this method can't show how deeply. It isn't known whether the defect can turn negative.", "At a charge of +2, it has 6 O at 2.22 to 2.25 Å, where Ca had 6 O at 2.27 to 2.33 Å. At a charge of +1, with one unpaired electron and 92% of the atoms' spin on one Ce, it has 6 O at 2.29 to 2.35 Å, where Ca had 6 O at 2.27 to 2.33 Å.", "At a charge of +1 the defect can capture a hole from the valence-band top, which frees 3.49 eV. The atoms then move, by 1.7 amu^½ Å in mass-weighted distance, and give 1.03 eV to phonons, so the emission peaks at 2.46 eV. Of that relaxation, 0.43 eV is the correction for the cell's size, mostly for the ions' polarisation beyond it. The motion and its forces are only those within the cell. By the forces that set off that motion, the phonons' mean energy is 73 meV, and so the Huang–Rhys factor is 14. That makes the band 0.65 eV wide at half its height in the cold, and 0.69 eV at 300 K. The two states' parabolas cross 1.5 eV up, which is the classical barrier to capture without light. Any error in HSE06's gap passes into these energies. Stiff modes rule the phonons' mean energy, so the Huang–Rhys factor is a lower bound. This isn't the light of a transition within Ce's own d or f shells, which wasn't calculated. The hole is taken from its band's edge, though by this method it first traps itself in this crystal, by 0.72 eV, which would lower the zero-phonon line by as much. In our tests in GaN, this method's emission peaks were 0.15 to 0.9 eV too low.", "These further numbers aren't settled. By r²SCAN's own states, at +2, +1 and 0, (+1/0) lies 0.01 eV inside the conduction band. A carrier in a wide orbital is counted from its band edge there, and moves with it from r²SCAN to HSE06. The energy of so spread an electron depends on the cell. At its one k-point, the perfect crystal's lowest empty level lies 0.00 eV above the conduction-band bottom.", "These numbers aren't settled, and are only for information. With the Fermi level at the valence-band top, the formation energy came out at 1.83 eV or less at a charge of 0. A bound isn't a run's energy, but that of the next charge with a weakly bound carrier added.", "O₂ is taken as no richer than at 1000 K and 1 bar, and all else is at 0 K. With the Fermi level less than 3.37 eV above the valence-band top its energy is below zero, so it would form until it had pushed the Fermi level back."]}, "run_times": {"this_property": ["Our DFT code, r²SCAN single point (20 atoms, 36 k-points): 14 s on 4 vCPUs (AMD EPYC).", "Our DFT code, HSE06 single point with band energies (20 atoms, 24 k-points, bands at 3 k-points): 99 s on 16 vCPUs (AMD EPYC).", "Our DFT code, r²SCAN single point with band energies (20 atoms, 80 k-points, bands at 4 k-points): 27 s on 4 vCPUs (AMD EPYC).", "Our DFT code, r²SCAN DFPT Γ-point phonons, permittivity and Born charges with their ground state (20 atoms, 36 k-points, further k-points of its own for the field's response): 48 s on 16 vCPUs (AMD EPYC).", "pydefect, finite-size charge corrections, 10 runs: 2 to 4 s each on 4 vCPUs (AMD EPYC), summing to 33 s.", "Its runs, timed or not, include those on the perfect crystal, and any on an element, but not those behind its hull of competing phases."]}}